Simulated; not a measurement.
{"film": "amorphous In–Ga–Zn oxide (In:Ga:Zn = 1:4:1)", "defect": "one added H", "method": "Plane-wave PAW DFT in VASP 6.6.1, with the potentials In_d, Ga_d_GW, Zn, O and H, at 450 eV, in a periodic amorphous cell of about 72 metal atoms, made self-consistent at the one k-point (¼, ¼, ¼). Each run begins with a rough one in PBEsol, which in a charged cell gives a BRMIX warning, as it starts from neutral atoms. Every run is a single point at a structure that r²SCAN relaxed in our DFT code, in a cell that a learned potential had quenched. A defect's structure is a minimum from a search about one site. It needn't be the lowest there, nor its charge the stable one. The cell has one defect for about 100 O, and a uniform background cancels any charge. Its O are matched to the perfect film's by the least movement, which also names any vacant site, and a distance from the defect is from the nearest of that site and its H. r²SCAN and LAK are meta-GGAs, and HSE06 is a screened hybrid. A shift is a core electron's binding energy, as XPS sees it, less its element's mean in the perfect cell. An initial-state shift has no hole, and is that of the depth of r²SCAN's 1s level, for the metals too. A shift with the hole comes from the cost in total energy of taking an electron from one atom's O 1s, In 3d, Ga 2p or Zn 2p shell and out of the cell, while the valence electrons relax, without spin, and the atoms and the other core electrons are held. That cost less the 1s level's depth is set against its mean over eight O, or two atoms of that metal, drawn at random from the perfect cell, and the difference is added to the initial-state shift. A defect's cell is aligned with the perfect one on the levels of the half of the atoms that lie furthest from the defect. The atoms described are any hydroxyl's O, the nearest metal to any H on metal and, where electrons are trapped, the nearby metal or pair of metals whose spheres gain most s electrons in r²SCAN. Beside an H, those must also match the metals that hold the electrons in our DFT code. If that leaves no O or no metal, the most changed one is added, which is that within 4 Å whose 1s level the defect moves most, up or down. In, Ga and Zn count as bonded to O within 2.65, 2.35 and 2.5 Å, and to H within 2.45, 2.2 and 2.25, and H to O within 1.3.", "film's_making": "The film is modelled by 8 cubic, periodic and stoichiometric cells of 174 atoms, with no surface and no hydrogen of their own. A learned potential cooled each from a melt, at 10 K/ps from 1,900 to 700 K, at no pressure. r²SCAN relaxed the cells to zero pressure, though a cube keeps a shear stress of about 1 GPa, and aged them: it put a vacancy (neutral, and +2) or a proton at each O, or a hydride beside each metal atom, relaxed, undid that and relaxed again, and kept any form that was over 0.04 eV lower with no O–O or metal–metal bond. A wider search can still find lower ones. A sputtered or ALD film isn't made so, and its structure may differ.", "known_errors": "An initial-state shift can have the wrong sign beside a defect: in our first 450 or so defects, r²SCAN's hole added 0.4 to 1.0 eV at a hydroxyl, and took 0.3 to 1.0 eV from a metal with trapped electrons, 0.2 ± 0.1 from a hydride's metal and 0.1 ± 0.2 from an O beside a vacancy. Beside a charged defect that was alone, with no free carriers, the shifts would be roughly 0.2 eV higher for each positive charge and lower for each negative one, which can be 100% of them, and that isn't added. The few drawn atoms leave the zero of the shifts with a hole unsure by about 0.04 eV, or 8% of a shift of 0.5 eV. In five defects' cells, a cutoff of 600 eV or four k-points moved r²SCAN's shifts by at most 0.01 eV, or 2% of their mean size. Between gases, such shifts were within about 5% of those of PySCF with all electrons, though each metal had only two or three gases. No larger cell was tried, and no second code has repeated a film.", "lab_check": "Against hydroxyls' measured O 1s shifts in eight crystalline hydroxides and oxyhydroxides, r²SCAN's were 14% (0.16 eV) off on average, mostly too small, which passes our bar of 25%. LAK's and HSE06's were 12% off. In amorphous InGaZnO₄, ZnGa₂O₄ and ZnAl₂O₄, seven separations of O 1s from a metal's line, less the same in that metal's own oxide, were 92% (0.23 eV) off in r²SCAN, which misses that bar, though the sources themselves scatter by 0.1 to 0.3 eV. The shifts of metal–metal bonds in GaSe and InSe had the right sign and were 33% too small, but are too few for a test. No shift at a vacancy or a hydride was checked.", "series": "XPS shifts: added H atoms in amorphous In–Ga–Zn oxide (In:Ga:Zn = 1:4:1)", "cell": {"name": "cell 4, site 159", "atoms_with_no_defect": "In12 Ga48 Zn12 O102", "side_Å": 12.87, "film's_density_g/cm³": 5.53}, "charge": "−1", "hydrogen_is": "a hydroxyl", "atoms_within_4_Å_of_the_defect_or_described_below,_by_their_numbers_in_this_cell,_xyz_in_Å": "H 174: 0.00 0.00 0.00; O 95: 0.17 -0.95 0.07; O 101: 2.24 0.68 -0.33; Ga 22: 2.14 -1.25 -0.25; O 119: -0.58 1.74 -1.81; O 102: -0.35 0.21 2.59; Zn 63: 0.51 -1.47 2.21; In 4: -0.67 -2.12 -1.56; O 159: 0.29 -0.56 -2.87; Ga 19: -2.07 0.38 2.09; O 96: -2.23 1.76 0.92; In 9: 1.47 1.42 -2.21; O 93: 2.30 -1.83 1.53; In 3: -0.58 3.35 0.68; O 162: 1.48 -2.89 -1.26; O 163: -2.41 -1.22 -2.29; O 154: -3.09 -1.05 1.47; In 1: -1.75 0.54 -3.09; O 103: -1.83 -3.23 -0.12; O 164: -0.85 -2.74 2.57; Ga 18: 0.66 1.38 3.61; O 89: 0.11 2.95 2.64; Ga 54: -2.36 -2.80 1.53", "about_this_form": ["In r²SCAN this form's highest filled level lies over the conduction edge or within 0.3 eV of it, so in a larger cell the band may take its electrons.", "Its H is bonded as at charge +1, and metals nearby trap the two further electrons. Except in Ga-rich films with no In, such forms nearly always lie over their site's form at +1 in HSE06, even with the Fermi level at the conduction edge.", "The film doesn't go back once this defect is undone, so its changes include a lasting rearrangement."], "atoms": [{"line": "O 1s of atom 95", "is": "a hydroxyl's O", "neighbours_(and_how_many_O_each_metal_has)": "Ga at 2.02 Å (5 O), In at 2.17 Å (6 O), Zn at 2.23 Å (4 O); H at 0.969 Å", "from_the_defect_Å": 0.97, "in_the_perfect_film": "Ga at 1.94 Å (5 O), Zn at 2.12 Å (4 O), In at 2.13 Å (6 O), In at 2.16 Å (6 O)", "moved_from_there_Å": 0.11, "initial-state_shift_in_r²SCAN_eV": 0.9, "of_which_the_change_from_the_perfect_film_eV": 0.69, "shift_with_the_hole_eV": {"r²SCAN": 1.52, "LAK": 1.64, "HSE06": 1.56}}, {"line": "In 3d of atom 3", "is": "a metal with a share of the trapped electrons", "neighbours": "O at 2.11, 2.30, 2.44 and 2.55 Å; nearest metal Ga at 2.75 Å", "from_the_defect_Å": 3.47, "in_the_perfect_film": "O at 2.06, 2.13, 2.15, 2.16, 2.31 and 2.52 Å; nearest metal Ga at 2.98 Å", "moved_from_there_Å": 2.15, "s_electrons_gained_in_r²SCAN": 0.3, "initial-state_shift_in_r²SCAN_eV": -0.04, "of_which_the_change_from_the_perfect_film_eV": -0.43, "shift_with_the_hole_eV": {"r²SCAN": -0.72, "LAK": -0.71, "HSE06": -0.83}}], "other_atoms_within_4_Å": {"columns": "the atom (and its neighbours), its distance from the defect in Å, its initial-state shift in r²SCAN, and the change in that from the perfect film, in eV", "rows": ["O 101 (InGa2, was In2Ga2) 2.36 0.02 -0.66", "Ga 22 (5 O) 2.49 0.27 -0.07", "O 119 (In2Ga, was In3Ga) 2.58 -0.24 -0.99", "O 102 (Ga2Zn, was InGa2Zn) 2.62 0.09 -0.21", "Zn 63 (4 O) 2.70 -0.01 -0.09", "In 4 (6 O) 2.71 -0.40 -0.10", "O 159 (In3Ga) 2.94 -0.09 -0.26", "Ga 19 (4 O) 2.97 0.09 -0.14", "O 96 (InGa2) 2.99 -0.09 -0.29", "In 9 (6 O) 3.01 -0.15 -0.14", "O 93 (Ga2Zn) 3.31 0.52 -0.07", "O 162 (InGa2Zn) 3.48 0.16 -0.07", "O 163 (In3) 3.54 -0.89 -0.19", "O 154 (Ga3) 3.58 0.69 0.11", "In 1 (6 O) 3.59 -0.12 -0.55", "O 103 (InGa2) 3.71 -0.62 0.04", "O 164 (Ga2Zn) 3.85 -0.30 0.01", "Ga 18 (5 O) 3.92 0.08 -0.08", "O 89 (InGa2) 3.96 -0.26 -0.07", "Ga 54 (4 O) 3.97 -0.11 0.09"]}, "initial-state_shifts_in_r²SCAN_of_the_cell's_101_O_other_than_a_hydroxyl's": {"mean_change_from_the_perfect_film_of_the_12_within_4_Å_eV": -0.22, "greatest_eV": {"here": 0.84, "at_the_same_sites_in_the_perfect_film": 0.89}, "number_over_+0.8_eV": {"here": 1, "at_the_same_sites_in_the_perfect_film": 3}}, "rough_addition_to_the_shifts_beside_the_defect_if_it_were_alone,_with_no_background_or_free_carriers,_as_a_point_charge_in_the_film's_calculated_static_permittivity_eV": -0.22, "mean_seconds_for_one_hole_on_16_vCPUs,_with_the_last_two_starting_from_r²SCAN's_orbitals": {"the start in PBEsol": 284, "r²SCAN": 475, "LAK": 490, "HSE06": 2986}, "run_times": ["r²SCAN ground state, with core levels and field gradients, in VASP, 2 runs (174 to 175 atoms): 481 to 909 s each on 16 vCPUs (Intel Xeon).", "single points with a core hole in r²SCAN, then LAK, then HSE06, in VASP, 2 runs (175 atoms): 4,213 to 4,266 s each on 16 vCPUs (AMD EPYC, Intel Xeon).", "LAK ground state, with core levels and field gradients, in VASP (175 atoms): 1,000 s on 16 vCPUs (AMD EPYC).", "HSE06 ground state, with core levels and field gradients, in VASP (175 atoms): 3,028 s on 16 vCPUs (Intel Xeon)."]}